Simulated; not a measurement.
{"material": "Y₅Si₃ on GaN(000-1)", "family": "contacts to nitride semiconductors", "design": {"semiconductor": "GaN", "face": "(000-1)", "contact": "Y5Si3"}, "name": "Y₅Si₃ on GaN(000-1)", "semiconductor": "GaN", "semiconductor_face": "(000-1)", "contact": "Y5Si3", "contact_structure": "Mn₅Si₃ type", "contact_space_group": "P6_3/mcm", "spin": "none, so any magnetic order is left out", "terminating_element": null, "segregated_element": null, "method": "Periodic cells of alternating semiconductor and contact, each with two interfaces and its own orientation of the contact, which takes the strain. The learned potential PET-MAD chose each cell's endings and arrangement. Our DFT code then relaxed all but the semiconductor's middle in r²SCAN (PAW, 480 eV). A barrier joins r²SCAN's Fermi level to the bulk's HSE06 band edges through the electrostatic potential in that middle, with spin–orbit coupling in the valence edge. It is the named face's, and the interface energy is the mean of that face's and the opposite one's. The interface energy is against the bulk semiconductor and the strained contact, whose strain energy is the learned potential's, at the chemical potentials given, which are in the middle of any range that is left free, and against the pure element for any added atoms. That with no reservoir has each cell at the potentials that favour it least, of those that the two crystals allow. A relaxation has settled once its forces are under 0.12 eV/Å and the next step promises under 0.03 eV, or once they are under 0.35 eV/Å and two steps have gained under 0.03 eV.", "check_against_measurements": {"summary": "This method failed its comparison with measurements on such contacts. Against published electron barriers of 13 contacts on GaN and AlN, it was 1.16 eV off (root mean square), though studies of n-type and p-type layers differ by more than that among themselves. Within one study, the difference between two contacts was 1.00 eV off, which is worse than the 0.42 eV of predicting none. AlGaN₂, BN, most compounds and interface energies are unchecked. That comparison came before the search was made to favour stoichiometric faces, and a rerun of most of its cases was still worse than predicting none. The calculated gaps of GaN and AlN are 3.15 and 5.61 eV, against a measured 3.43 (Liu et al., MRS Proceedings) and 6.02 (Physical Review B 82, 075208, 2010). So these values are this method's, and aren't known to be a real contact's.", "properties": {}}, "notes": ["with one cell, the barrier is that of the arrangement found, and another search could give a different one", "on this polar face the barrier is rough, as the potential's slope in the semiconductor's middle is followed in a straight line to the face", "every interface is clean and at 0 K; the search lets the outer 3 to 4 Å of each crystal mix, which for a reactive metal can take up most or all of the contact, as that may be only 11 Å thick", "the search is short and can miss the lowest arrangement, and the barriers have no image lowering or band bending", "the k-mesh is shifted to leave out the zone's centre, so states at a band's very edge aren't sampled; a negative barrier means that the Fermi level lies in the band, and its size is rough", "VASP supplied the band edges' small steps from the k-mesh to the true extrema, and the spin–orbit shift", "in choosing the cells, any more or less N than a stoichiometric face has was priced at whichever end of the semiconductor's range of chemical potentials favours it least", "the search could add or remove outer atoms, so the element that meets the contact needn't be the one that usually ends this face"], "caution": "Some of these results are doubtful; see the notes after them.", "electron_barrier_eV": 1.07, "hole_barrier_eV": 2.08, "hse06_band_gap_eV": 3.15, "interface_energy_J_per_m2": 0.31, "interface_energy_with_no_reservoir_J_per_m2": 0.99, "values_are": "means over the cells", "cells_without_a_result": 0, "barrier_standard_error_eV": 0.27, "barrier_standard_error_is": "from the 0.27 eV by which such a contact's cells usually scatter", "chemical_potentials_against_the_elements_eV": {"Ga": -0.65, "N": -0.65, "Y": -0.65, "Si": -1.08}, "cells": [{"contact_face": "(0001)", "contact_strains_percent": [-0.2, -0.2], "area_angstrom2": 61.6, "formula": "Ga56N62Si12Y22", "electron_barrier_eV": 1.07, "hole_barrier_eV": 2.08, "interface_energy_J_per_m2": 0.31, "rough_electron_barrier_at_the_opposite_face_eV": 0.1, "depth_of_the_deepest_atom_whose_bonding_differs_from_the_bulks_angstrom": 5.4, "k_mesh": [4, 4, 1], "largest_force_eV_per_angstrom": 0.091, "relaxation_settled": true, "thickest_mixed_layer_angstrom": 1.5, "contact_atoms": 34, "contact_atoms_over_3.6_angstrom_from_the_semiconductors": 16, "structure_from_the_learned_potential": {"lattice_angstrom": [[6.377, 5.523, 0.0], [-7.971, 2.761, 0.0], [-4.0, 0.026, 35.547]], "species": ["Si", "Si", "Si", "Y", "Y", "Y", "Y", "Y", "Si", "Y", "Si", "Y", "Si", "Y", "N", "N", "N", "N", "Y", "Y", "Ga", "Ga", "Ga", "N", "N", "N", "N", "N", "N", "N", "Ga", "Ga", "Ga", "Ga", "Ga", "Ga", "Ga", "Ga", "Ga", "Ga", "Ga", "N", "N", "N", "N", "N", "N", "N", "Ga", "Ga", "Ga", "Ga", "Ga", "Ga", "Ga", "N", "N", "N", "N", "N", "N", "N", "Ga", "Ga", "Ga", "Ga", "Ga", "Ga", "Ga", "N", "N", "N", "N", "N", "N", "N", "Ga", "Ga", "Ga", "Ga", "Ga", "Ga", "Ga", "N", "N", "N", "N", "N", "N", "N", "Ga", "Ga", "Ga", "Ga", "Ga", "Ga", "Ga", "N", "N", "N", "N", "N", "N", "N", "Ga", "Ga", "Ga", "Ga", "Ga", "Ga", "Ga", "N", "N", "N", "N", "N", "N", "N", "Ga", "Ga", "Ga", "Ga", "Ga", "Ga", "Ga", "N", "N", "N", "N", "N", "N", "N", "Y", "Y", "Y", "Y", "N", "N", "Si", "Si", "Si", "Y", "Y", "Y", "Y", "Si", "Y", "Y", "Si", "Si", "Y", "Y"], "cartesian_positions_angstrom": [[-0.752, 6.659, -14.916], [2.755, 3.842, -14.815], [-1.455, 2.241, -14.805], [-3.038, 4.689, -14.891], [2.167, 6.797, -14.88], [-6.538, 4.004, -14.756], [0.137, 4.37, -13.23], [5.065, 5.022, -13.149], [0.207, 1.727, -11.878], [-2.729, 2.658, -11.898], [2.34, 5.612, -11.814], [-5.015, 5.442, -11.479], [-2.095, 5.337, -11.481], [0.066, 7.452, -11.087], [-2.239, 7.014, -11.096], [-3.286, 4.413, -10.556], [1.272, 1.408, -10.32], [2.518, 6.828, -10.449], [0.292, 3.882, -9.931], [4.621, 5.796, -9.917], [-3.193, 3.968, -8.668], [1.785, 6.75, -8.576], [-6.461, 3.919, -8.308], [0.043, 6.11, -9.151], [-1.49, 2.91, -8.867], [6.337, 5.68, -7.589], [-4.747, 3.021, -7.782], [1.437, 2.97, -7.511], [3.233, 5.817, -7.582], [-3.128, 5.649, -7.619], [-1.439, 6.513, -8.034], [3.115, 3.832, -8.356], [-1.569, 1.532, -7.433], [-0.429, 3.815, -7.28], [-4.757, 2.806, -5.696], [-3.184, 5.531, -5.61], [-1.593, 2.733, -5.337], [-0.04, 5.508, -5.52], [0.02, 0.007, -5.516], [1.617, 2.769, -5.515], [3.141, 5.531, -5.569], [-6.348, 3.678, -4.946], [3.202, 3.694, -4.936], [-3.207, 3.701, -4.904], [-1.613, 6.454, -4.902], [-1.612, 0.844, -4.84], [0.043, 3.66, -4.78], [1.562, 6.482, -4.976], [-6.377, 3.682, -2.917], [3.188, 3.682, -2.917], [-3.188, 3.682, -2.917], [-1.594, 6.443, -2.917], [-1.594, 0.92, -2.917], [0.0, 3.682, -2.917], [1.594, 6.443, -2.917], [-4.783, 2.761, -2.277], [-3.188, 5.522, -2.277], [-1.594, 2.761, -2.277], [0.0, 5.522, -2.277], [0.0, 0.0, -2.277], [1.594, 2.761, -2.277], [3.188, 5.522, -2.277], [-4.783, 2.761, -0.32], [-3.188, 5.522, -0.32], [-1.594, 2.761, -0.32], [0.0, 5.522, -0.32], [0.0, 0.0, -0.32], [1.594, 2.761, -0.32], [3.188, 5.522, -0.32], [-6.377, 3.682, 0.32], [3.188, 3.682, 0.32], [-3.188, 3.682, 0.32], [-1.594, 6.443, 0.32], [-1.594, 0.92, 0.32], [0.0, 3.682, 0.32], [1.594, 6.443, 0.32], [-6.377, 3.682, 2.277], [3.188, 3.682, 2.277], [-3.188, 3.682, 2.277], [-1.594, 6.443, 2.277], [-1.594, 0.92, 2.277], [0.0, 3.682, 2.277], [1.594, 6.443, 2.277], [-4.783, 2.761, 2.917], [-3.188, 5.522, 2.917], [-1.594, 2.761, 2.917], [0.0, 5.522, 2.917], [0.0, 0.0, 2.917], [1.594, 2.761, 2.917], [3.188, 5.522, 2.917], [-4.783, 2.764, 4.869], [-3.184, 5.524, 4.862], [-1.595, 2.763, 4.866], [-0.003, 5.53, 4.864], [-0.002, 0.006, 4.862], [1.593, 2.761, 4.868], [3.197, 5.524, 4.865], [-6.383, 3.678, 5.513], [3.194, 3.68, 5.502], [-3.188, 3.686, 5.515], [-1.6, 6.454, 5.518], [-1.589, 0.925, 5.525], [-0.004, 3.689, 5.5], [1.599, 6.438, 5.5], [3.197, 3.675, 7.439], [-0.012, 3.702, 7.438], [1.605, 6.43, 7.439], [-1.608, 6.484, 7.463], [-3.186, 3.68, 7.46], [-6.396, 3.666, 7.461], [-1.571, 0.925, 7.478], [1.589, 2.768, 8.04], [-4.784, 2.746, 8.062], [-0.019, 5.551, 8.075], [3.208, 5.508, 8.088], [-1.59, 2.774, 8.113], [-3.185, 5.522, 8.13], [-0.004, 0.009, 8.193], [1.542, 2.753, 9.948], [-4.806, 2.673, 9.979], [-0.066, 5.586, 9.995], [3.26, 5.5, 10.013], [-3.151, 5.537, 10.054], [-1.538, 2.818, 10.055], [0.015, 0.061, 10.219], [1.641, 6.381, 10.688], [0.04, 3.76, 10.682], [-6.303, 3.722, 10.703], [-3.242, 3.614, 10.747], [3.144, 3.645, 10.793], [-1.627, 0.973, 10.807], [-1.621, 6.455, 10.862], [-4.762, 4.549, 12.27], [1.394, 4.775, 12.314], [-2.764, 1.95, 12.621], [-2.056, 6.415, 13.174], [-2.688, 4.206, 13.56], [1.746, 6.672, 13.769], [-5.847, 2.368, 14.144], [-1.068, 3.797, 14.226], [3.172, 3.78, 14.542], [0.798, 1.835, 14.814], [1.073, 5.531, 15.629], [-3.691, 4.052, 15.623], [-6.615, 2.654, 17.632], [-3.725, 1.676, 17.642], [-1.014, 2.671, 17.638], [4.191, 4.705, 17.239], [-1.57, 5.603, 17.567], [1.878, 2.732, 17.525], [1.009, 5.186, 19.062], [-3.805, 4.285, 19.052]]}, "structure_relaxed_in_r2scan": {"lattice_angstrom": [[6.377, 5.523, 0.0], [-7.971, 2.761, 0.0], [-3.905, -0.005, 35.506]], "species": ["Si", "Si", "Si", "Y", "Y", "Y", "Y", "Y", "Si", "Y", "Si", "Y", "Si", "Y", "N", "N", "N", "N", "Y", "Y", "Ga", "Ga", "Ga", "N", "N", "N", "N", "N", "N", "N", "Ga", "Ga", "Ga", "Ga", "Ga", "Ga", "Ga", "Ga", "Ga", "Ga", "Ga", "N", "N", "N", "N", "N", "N", "N", "Ga", "Ga", "Ga", "Ga", "Ga", "Ga", "Ga", "N", "N", "N", "N", "N", "N", "N", "Ga", "Ga", "Ga", "Ga", "Ga", "Ga", "Ga", "N", "N", "N", "N", "N", "N", "N", "Ga", "Ga", "Ga", "Ga", "Ga", "Ga", "Ga", "N", "N", "N", "N", "N", "N", "N", "Ga", "Ga", "Ga", "Ga", "Ga", "Ga", "Ga", "N", "N", "N", "N", "N", "N", "N", "Ga", "Ga", "Ga", "Ga", "Ga", "Ga", "Ga", "N", "N", "N", "N", "N", "N", "N", "Ga", "Ga", "Ga", "Ga", "Ga", "Ga", "Ga", "N", "N", "N", "N", "N", "N", "N", "Y", "Y", "Y", "Y", "N", "N", "Si", "Si", "Si", "Y", "Y", "Y", "Y", "Si", "Y", "Y", "Si", "Si", "Y", "Y"], "cartesian_positions_angstrom": [[-0.849, 6.675, -14.865], [2.652, 3.863, -14.762], [-1.524, 2.253, -14.755], [-3.134, 4.722, -14.811], [2.057, 6.833, -14.778], [-6.628, 4.015, -14.722], [0.048, 4.397, -13.195], [5.022, 5.011, -13.056], [0.143, 1.703, -11.846], [-2.78, 2.692, -11.839], [2.316, 5.599, -11.792], [-5.066, 5.391, -11.552], [-2.142, 5.362, -11.393], [0.086, 7.459, -11.114], [-2.196, 7.032, -10.95], [-3.365, 4.443, -10.493], [1.236, 1.433, -10.298], [2.462, 6.839, -10.41], [0.309, 3.859, -9.963], [4.556, 5.811, -9.902], [-3.216, 3.972, -8.641], [1.753, 6.742, -8.547], [-6.479, 3.935, -8.322], [0.022, 6.059, -9.062], [-1.487, 2.949, -8.836], [6.313, 5.715, -7.58], [-4.773, 3.024, -7.75], [1.442, 2.98, -7.496], [3.238, 5.827, -7.558], [-3.147, 5.667, -7.604], [-1.541, 6.595, -8.176], [3.09, 3.831, -8.348], [-1.585, 1.563, -7.439], [-0.379, 3.905, -7.315], [-4.767, 2.813, -5.695], [-3.179, 5.546, -5.62], [-1.595, 2.748, -5.357], [-0.038, 5.495, -5.494], [0.012, 0.013, -5.532], [1.619, 2.771, -5.524], [3.146, 5.541, -5.575], [-6.358, 3.684, -4.933], [3.201, 3.7, -4.923], [-3.21, 3.714, -4.899], [-1.607, 6.462, -4.894], [-1.61, 0.851, -4.821], [0.045, 3.648, -4.767], [1.562, 6.484, -4.957], [-6.377, 3.682, -2.917], [3.188, 3.682, -2.917], [-3.188, 3.682, -2.917], [-1.594, 6.443, -2.917], [-1.594, 0.92, -2.917], [0.0, 3.682, -2.917], [1.594, 6.443, -2.917], [-4.783, 2.761, -2.277], [-3.188, 5.522, -2.277], [-1.594, 2.761, -2.277], [0.0, 5.522, -2.277], [0.0, 0.0, -2.277], [1.594, 2.761, -2.277], [3.188, 5.522, -2.277], [-4.783, 2.761, -0.32], [-3.188, 5.522, -0.32], [-1.594, 2.761, -0.32], [0.0, 5.522, -0.32], [0.0, 0.0, -0.32], [1.594, 2.761, -0.32], [3.188, 5.522, -0.32], [-6.377, 3.682, 0.32], [3.188, 3.682, 0.32], [-3.188, 3.682, 0.32], [-1.594, 6.443, 0.32], [-1.594, 0.92, 0.32], [0.0, 3.682, 0.32], [1.594, 6.443, 0.32], [-6.377, 3.682, 2.277], [3.188, 3.682, 2.277], [-3.188, 3.682, 2.277], [-1.594, 6.443, 2.277], [-1.594, 0.92, 2.277], [0.0, 3.682, 2.277], [1.594, 6.443, 2.277], [-4.783, 2.761, 2.917], [-3.188, 5.522, 2.917], [-1.594, 2.761, 2.917], [0.0, 5.522, 2.917], [0.0, 0.0, 2.917], [1.594, 2.761, 2.917], [3.188, 5.522, 2.917], [-4.784, 2.76, 4.878], [-3.185, 5.521, 4.87], [-1.596, 2.76, 4.875], [-0.005, 5.528, 4.874], [-0.004, 0.004, 4.871], [1.592, 2.758, 4.878], [3.197, 5.522, 4.874], [-6.383, 3.675, 5.505], [3.194, 3.678, 5.495], [-3.188, 3.684, 5.508], [-1.601, 6.452, 5.51], [-1.59, 0.924, 5.519], [-0.005, 3.688, 5.493], [1.599, 6.436, 5.494], [3.197, 3.672, 7.446], [-0.014, 3.697, 7.446], [1.606, 6.426, 7.446], [-1.609, 6.481, 7.47], [-3.185, 3.676, 7.467], [-6.396, 3.662, 7.471], [-1.572, 0.922, 7.49], [1.588, 2.765, 8.022], [-4.781, 2.742, 8.048], [-0.018, 5.547, 8.059], [3.206, 5.504, 8.078], [-1.591, 2.771, 8.106], [-3.185, 5.518, 8.117], [-0.004, 0.006, 8.181], [1.542, 2.752, 9.952], [-4.806, 2.669, 9.985], [-0.066, 5.579, 9.999], [3.254, 5.495, 10.026], [-3.16, 5.533, 10.062], [-1.539, 2.814, 10.07], [0.013, 0.058, 10.244], [1.629, 6.376, 10.666], [0.04, 3.758, 10.662], [-6.3, 3.718, 10.68], [-3.243, 3.611, 10.742], [3.133, 3.636, 10.76], [-1.628, 0.974, 10.793], [-1.624, 6.453, 10.845], [-4.759, 4.538, 12.291], [1.397, 4.796, 12.357], [-2.731, 1.949, 12.663], [-2.04, 6.384, 13.194], [-2.668, 4.151, 13.58], [1.773, 6.684, 13.755], [-5.828, 2.38, 14.13], [-1.011, 3.793, 14.211], [3.2, 3.798, 14.497], [0.863, 1.854, 14.865], [1.086, 5.542, 15.632], [-3.678, 4.012, 15.629], [-6.607, 2.616, 17.63], [-3.725, 1.667, 17.683], [-0.999, 2.682, 17.625], [4.201, 4.688, 17.253], [-1.572, 5.58, 17.54], [1.898, 2.753, 17.551], [1.007, 5.183, 19.097], [-3.788, 4.308, 19.069]]}}], "notes_on_the_results": {"notes": ["in cell 1 one or more of the contact's atoms have at least four N neighbours, as in their nitride, which the mixed layer's thickness can miss; the barrier is that of this reacted interface", "in cell 1 the two interfaces together hold much more N than the semiconductor's formula gives, as the search could add and remove atoms; a real contact with less N to draw on could have another barrier", "the search could add or remove atoms at the chemical potentials given, as if from a reservoir, and the interface energy includes what that gained; had the two crystals been their only source, with pure elements left over, the same cells would give 0.99 J/m², or less if those elements reacted in turn"]}, "run_times": ["structure search with the learned potential PET-MAD (152 atoms): 842 s on 16 vCPUs (AMD EPYC).", "r²SCAN relaxation in our DFT code (152 atoms): 573 s on 16 vCPUs (Intel Xeon).", "r²SCAN single point in our DFT code (152 atoms): 771 s on 16 vCPUs (Intel Xeon)."]}